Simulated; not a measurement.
{"material": "Pmmn Ag₃Sn(100) on P6/mmm NbB₂(0001)", "family": "joints between two conductors", "design": {"substrate": "NbB2", "film": "Ag3Sn", "fit": 1}, "method": "One abrupt interface between two stoichiometric slabs in vacuum, at 0 K, with the film strained to the substrate. Indices are on the axes of each space group's standard setting. Each crystal was relaxed beforehand in r²SCAN+rVV10 in VASP. The learned potential PET-MAD ranked its faces and endings, and with D3 chose the arrangement, and but for magnetic metals and some other magnets set the film's thinning and inner displacements and each slab's far face, which DFT holds as they are. r²SCAN+rVV10 in our DFT code (PAW, 480 eV, dipole correction) relaxed up to 6 Å on each side of the interface, and the same atoms of each slab alone, for up to three pairs of endings. The values are those of the pair with the highest work of separation less the cost of its two cuts, which is the potential's less what the bare slabs gain in DFT.", "check_against_measurements": {"summary": "The works were compared with published values for 30 pairs. The 6 pairs of solid elements, whose values rest on estimated surface energies, were 0.27 J/m² off (root mean square), but the 24 of a metal on a carbide, nitride or boride, mostly measured as liquid drops and then raised by 28% (the median by which the solid metals' calculated surface energies exceed their liquids' measured surface tensions), were 1.3 J/m² too high on average, and their differences hardly beat predicting none (1.15 against 1.26 J/m²). The work functions of 41 faces, nearly all of elements, were 0.31 eV off, and 0.11 eV too low on average. Works between other compounds, and the distance, are unchecked. About a fifth of the library was added after this comparison: most of its magnets, ordered alloys and semimetals, every crystal of over 24 atoms, and those with Pr, Nd or a noble gas.", "properties": {"work of separation": {"bar": "missed, with an error in a change of 1.18 J/m², against a bar of 0.45 and 1.44 for predicting no change", "least_change_taken_as_resolved": "1.45 J/m²"}, "contact potential": {"bar": "missed, with an error in a change of 0.41 eV, against a bar of 0.30 and 0.82 for predicting no change", "least_change_taken_as_resolved": "0.45 eV"}}}, "warnings": ["Nothing tests how far the two crystals would react in time, or whether this interface could be grown. Other faces, endings or oxygen contents can give very different values."], "substrate": {"formula": "NbB2", "space_group": "P6/mmm", "lattice_lengths_A": [3.098, 3.098, 3.32], "face": "(0001)", "cells_in_the_ending": 1, "outer_planes_before_relaxing": "Nb, B₂ at 1.7 Å", "on_the_relaxed_bare_face": "each element's outermost atom lies at a depth of 0.0 Å for Nb and 1.5 Å for B", "bare_work_function_eV": 4.63}, "film": {"formula": "Ag3Sn", "space_group": "Pmmn", "lattice_lengths_A": [4.764, 6.022, 5.165], "face": "(100)", "cells_in_the_ending": 1, "outer_planes_before_relaxing": "Ag₃Sn, Ag₃Sn at 2.4 Å", "on_the_relaxed_bare_face": "each element's outermost atom lies at a depth of 0.0 Å for Sn and 0.2 Å for Ag", "note": "The lattice lengths are the unstrained crystal's, and the bare levels the strained film's.", "bare_work_function_eV": 4.49}, "fit": "1 cell of Ag₃Sn(100) on 4 of NbB₂(0001), with [001] along [1-100], in 33.3 Å² and 68 atoms; the film is strained by +3.9% and +2.9% in the plane and −3.1% along its normal", "values": {"work_of_separation_J_per_m2": 3.62, "shortest_distance_across_A": 2.94, "contact_potential_eV": -0.14}, "standard_errors": {}, "definitions": {"work_of_separation_J_per_m2": "The energy to part the interface into two relaxed slabs, with the film still strained.", "shortest_distance_across_A": "The shortest distance between an atom of the substrate and one of the film.", "contact_potential_eV": "The film's work function less the substrate's, on the bare faces that join."}, "search": ["the learned potential PET-MAD, with D3's dispersion, relaxed 32 placings of 2 pairs of endings, and has a work of separation of 3.75 J/m² for this one", "NbB₂ ends, before relaxing and in one cell of its face, in Nb, B₂ at 1.7 Å", "Ag₃Sn ends, before relaxing and in one cell of its face, in Ag₃Sn, Ag₃Sn at 2.4 Å"], "other_endings": [], "bonding": "shortest distance across 2.94 Å (Sn–Nb, the film's atom first); contacts within 1.17 times their covalent radii and 0.7 Å of both atoms' shortest: Sn–Nb 9.0 per nm² at 2.94–2.96 Å, Ag–Nb 27.1 per nm² at 2.94–3.01 Å", "structure": {"cell_A": [[0.0, 5.366, 0.0], [-6.196, 0.0, 0.0], [0.0, 0.0, 38.4]], "symbols": "B B Nb B B Nb B B Nb B B Nb B B Nb B B Nb B B Nb B B Nb B B Nb B B Nb B B Nb B B Nb B B Nb B B Nb B B Nb B B Nb Ag Ag Ag Sn Ag Ag Ag Sn Ag Ag Ag Sn Ag Ag Ag Sn Ag Ag Ag Sn", "substrate_atoms": 48, "positions_from_the_learned_potential_A": [[-3.1, 1.79, 7.62], [-1.55, 0.89, 7.62], [-3.1, 5.36, 9.25], [-3.1, 1.79, 10.92], [-1.55, 0.89, 10.92], [-3.1, 5.37, 12.58], [-3.1, 1.79, 14.24], [-1.55, 0.89, 14.24], [-3.1, 0.0, 15.91], [-3.1, 1.79, 17.57], [-1.55, 0.89, 17.58], [-3.11, 0.01, 19.1], [-4.65, 4.47, 7.62], [-3.1, 3.57, 7.62], [-4.65, 2.68, 9.25], [-4.65, 4.47, 10.92], [-3.1, 3.58, 10.92], [-4.65, 2.68, 12.58], [-4.65, 4.47, 14.24], [-3.1, 3.58, 14.24], [-4.65, 2.69, 15.89], [-4.65, 4.47, 17.56], [-3.1, 3.58, 17.58], [-4.65, 2.68, 19.1], [-0.0, 1.79, 7.62], [-4.65, 0.89, 7.62], [-0.0, 5.36, 9.25], [-0.0, 1.79, 10.92], [-4.65, 0.89, 10.92], [0.0, 0.0, 12.58], [0.0, 1.79, 14.24], [-4.65, 0.89, 14.24], [-0.0, 0.0, 15.91], [-6.2, 1.79, 17.56], [-4.65, 0.9, 17.57], [-6.18, 0.01, 19.1], [-1.55, 4.47, 7.62], [-0.0, 3.57, 7.62], [-1.55, 2.68, 9.25], [-1.55, 4.47, 10.92], [-0.0, 3.58, 10.92], [-1.55, 2.68, 12.58], [-1.55, 4.47, 14.24], [0.0, 3.58, 14.24], [-1.55, 2.68, 15.91], [-1.55, 4.47, 17.59], [-6.2, 3.58, 17.58], [-1.55, 2.67, 19.1], [-4.65, 4.56, 30.51], [-3.05, 1.78, 30.51], [-0.05, 1.78, 30.51], [-1.55, 4.53, 30.78], [-1.55, 2.72, 28.25], [-3.04, 0.0, 28.26], [-0.06, 0.0, 28.26], [-4.65, 2.67, 28.28], [-4.64, 4.52, 25.95], [-3.1, 1.78, 25.95], [-6.19, 1.78, 25.95], [-1.55, 4.49, 25.95], [-1.54, 2.64, 23.64], [-3.08, 0.03, 23.65], [-0.01, 0.03, 23.66], [-4.64, 2.67, 23.66], [-4.64, 4.5, 21.42], [-3.13, 1.79, 21.39], [-6.15, 1.78, 21.39], [-1.54, 4.48, 21.42]], "relaxed_positions_A": [[-3.1, 1.79, 7.62], [-1.55, 0.89, 7.62], [-3.1, 5.36, 9.25], [-3.1, 1.79, 10.92], [-1.55, 0.89, 10.92], [-3.1, 5.37, 12.58], [-3.1, 1.79, 14.24], [-1.55, 0.89, 14.24], [-3.1, -0.0, 15.9], [-3.1, 1.79, 17.57], [-1.55, 0.89, 17.58], [-3.12, 0.01, 19.1], [-4.65, 4.47, 7.62], [-3.1, 3.57, 7.62], [-4.65, 2.68, 9.25], [-4.65, 4.47, 10.92], [-3.1, 3.58, 10.92], [-4.65, 2.68, 12.58], [-4.65, 4.47, 14.24], [-3.1, 3.58, 14.24], [-4.65, 2.68, 15.89], [-4.65, 4.47, 17.57], [-3.1, 3.58, 17.57], [-4.65, 2.68, 19.08], [-0.0, 1.79, 7.62], [-4.65, 0.89, 7.62], [-0.0, 5.36, 9.25], [-0.0, 1.79, 10.92], [-4.65, 0.89, 10.92], [0.0, 0.0, 12.58], [0.0, 1.79, 14.24], [-4.65, 0.89, 14.24], [0.0, -0.0, 15.9], [-6.2, 1.79, 17.57], [-4.65, 0.9, 17.56], [-6.18, 0.01, 19.1], [-1.55, 4.47, 7.62], [-0.0, 3.57, 7.62], [-1.55, 2.68, 9.25], [-1.55, 4.47, 10.92], [-0.0, 3.58, 10.92], [-1.55, 2.68, 12.58], [-1.55, 4.47, 14.24], [0.0, 3.58, 14.24], [-1.55, 2.68, 15.9], [-1.55, 4.47, 17.58], [-6.2, 3.58, 17.57], [-1.55, 2.67, 19.1], [-4.65, 4.56, 30.6], [-3.05, 1.79, 30.61], [-0.05, 1.79, 30.61], [-1.55, 4.53, 30.87], [-1.55, 2.72, 28.35], [-3.04, 0.01, 28.36], [-0.06, 0.01, 28.36], [-4.65, 2.67, 28.37], [-4.64, 4.52, 26.05], [-3.1, 1.78, 26.05], [-6.19, 1.78, 26.05], [-1.55, 4.5, 26.05], [-1.55, 2.65, 23.75], [-3.08, 0.04, 23.75], [-0.02, 0.03, 23.75], [-4.65, 2.67, 23.76], [-4.65, 4.53, 21.46], [-3.13, 1.79, 21.45], [-6.16, 1.79, 21.45], [-1.55, 4.46, 21.44]], "largest_force_eV_per_A": 0.028}, "run_times": ["structure search with the learned potential PET-MAD and D3 (68 atoms): 130 s on 16 vCPUs (AMD EPYC).", "r²SCAN+rVV10 relaxation of a slab in our DFT code, 3 runs (20 to 68 atoms): 53 to 160 s each on 16 vCPUs (Intel Xeon).", "r²SCAN+rVV10 single point of a slab in our DFT code, 3 runs (20 to 68 atoms): 22 to 99 s each on 16 vCPUs (Intel Xeon)."]}